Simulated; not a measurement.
{"formula": "La5B2N6", "space_group": "C2/m", "property": "Bader charges", "method": {"name": "r²SCAN, with Bader's analysis of the density", "program": "our DFT code", "known_error": "In our tests on over 100 crystals, our DFT code's and VASP's mean charges of an element differed by 0.01 e in the median, and by about 0.3 e at most, in perchlorates, where our DFT code's match a calculation with all the electrons."}, "notes": ["Sites are numbered by element in the order of the structure's list, and are given only where an element's atoms differ by 0.05 e or more.", "A Bader charge is not an oxidation state: in a salt it's usually smaller, and in an alloy it also counts how the atoms share the space.", "Our own script averages the atoms' charges, and gives any maximum of the density on a bond between two like atoms of a non-metal or metalloid to those atoms.", "Electrons between the atoms, as in an electride, count as an atom's unless the density has a maximum there."], "structure": {"cell": {"a": 12.56, "b": 3.699, "c": 9.051, "beta": 105.55}, "sites": [["La", "2a", 0, 0, 0], ["La", "4i", 0.3083, 0, 0.1816], ["La", "4i", 0.3751, 0, 0.6256], ["B", "4i", 0.0546, 0, 0.5889], ["N", "4i", 0.0257, 0, 0.7364], ["N", "4i", 0.1707, 0, 0.5825], ["N", "4i", 0.3438, 0, 0.922]], "relaxed_in": "r²SCAN", "starting_structure": "a measured one from the Crystallography Open Database"}, "values": {"mean_charges_e": {"La": 1.82, "B": 1.26, "N": -1.94}, "charges_of_unlike_sites_e": {"N1": -2.01, "N2": -2.0, "N3": -1.8}, "mean_basin_volumes_Å3": {"La": 19.6, "B": 5.5, "N": 15.5}}, "ground_state": {"method": "r²SCAN", "program": "our DFT code", "energy_above_hull_meV_per_atom": 0, "magnetic_order": "none"}, "run_times": {"this_property": ["Our DFT code, r²SCAN single point with Bader charges (13 atoms, 480 k-points): 22 s on 16 vCPUs (AMD EPYC)."]}}